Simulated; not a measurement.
{"reaction": "[Mn(NH₃)(H₂O)₅]²⁺ + NH₃ ⇌ [Mn(NH₃)₂(H₂O)₄]²⁺ + H₂O", "what": "Binding of NH₃, to give Mn(II) with 2 × ammonia, at a net charge of +2", "ligand": {"name": "ammonia", "as_a_neutral_molecule": "NH₃", "SMILES_without_its_movable_protons,_and_with_its_donors_numbered": "[NH3:1]"}, "about": "An equilibrium in water at 25 °C and infinite dilution, of the sort that decides what wet etches, cleans and polishes dissolve and keep in solution. A complex here has one central atom, and is given in its lowest form found, with whatever number of bound waters that has. Ions and ligands are crossed to fill series, so many of these species would really precipitate, polymerise or react further, or form too slowly to be seen, and none of that is considered.", "series": ["Binding of NH₃, to give M(II) with 2 × ammonia, at a net charge of +2", "Binding of L, with a charge of 0, to give Mn(II) with 2 × L, at a net charge of +2", "Binding of NH₃, to give Mn(II) with n × ammonia, at a net charge of +2"], "method": {"solvent": "There are two models of the water, both inside a continuum. The fuller one gives each solute 12 explicit outer waters, beyond any that are bound to its centre. The other has no outer waters. The continuum has no hydrogen bonds, and hydrates small or highly charged ions too weakly, so without outer waters a reaction that neutralises charge is often too favourable by many powers of ten.", "structures": "The learned potential OrbMol-v2, with a cheap continuum and corrections from DFT, searched the number of bound waters, the donors, the protons' places, the shape and the conformation. The lowest forms were then relaxed in B3LYP-D4 by PySCF, in C-PCM water with SMD's radii, with def2-SVP on H to F, def2-TZVP on heavier atoms (less the main groups' f functions), and diffuse functions on N, chalcogens and halogens. They were ranked by their free energy in ωB97M-V, the main method, less 8 kJ/mol for each bound water, which is our estimate of its gain from outer waters. The lowest was given outer waters, as were any close second and any likely form with one or two more bound waters, which may last only among outer ones. The lowest of those was then taken, by that method and the potential's vibrations, or by DFT's own where those were in doubt. It's used in every method. The model with no outer waters uses the form from which that cluster was begun, which needn't be its own lowest. Except under its clusters, a species is described below as it is with no outer waters.", "outer_waters": "The learned potential searched about 250 arrangements of the outer waters on that form, and B3LYP-D4 relaxed the whole of the likeliest cluster in which the solute keeps its protons and ligands. Its vibrations are from one-sided differences of DFT's forces, less the potential's estimate of their anharmonic error. A solute X has the chemical potential of X(H₂O)₁₂, less that of (H₂O)₁₂ at a twelfth of the liquid's concentration. One minimum so stands for the liquid's many arrangements. Bound waters may come off as it relaxes, which leaves more than 12 outer ones, and those further ones are subtracted at water's own chemical potential. The solute's conformation isn't searched again among the waters, so it may keep an inner hydrogen bond that they would really open. A free ligand, or an ion with only water's ligands, usually has the mean of two or three independent searches. Any CCSD(T) value with outer waters is ωB97M-V's, plus what CCSD(T) changes in the reaction without them, in which each proton is for this counted as H₃O⁺ less H₂O. There is none if a species has another form among the waters.", "free_energies": "All methods share the terms for nuclear motion: a rigid rotor with B3LYP-D4's unscaled harmonic vibrations, from differences of its forces, with Grimme's free-rotor entropy for modes under about 100 cm⁻¹. Small imaginary wavenumbers, which waters' nearly free turns often give, count as real. The terms include the spin's multiplicity and the symmetry number, which for a complex and its clusters is that of its donors on the nearest ideal polyhedron, halved if it's chiral and its ligand isn't. A linear complex has the whole molecule's, if that is larger. Other forms, conformers and orbital degeneracy aren't counted. Solutes are at 1 mol/L, and water is the pure liquid.", "energies": "Final energies are single points by PySCF, in the def2-TZVPD basis with density fitting, in SMD's continuum of water at 25 °C, with SMD18's radii for Br and I and at least 2 Å for each metal. Elements past Kr have def2's scalar-relativistic core potentials, and there is no other relativity, no spin–orbit coupling and no counterpoise correction. The second continuum is C-PCM, with 1.2 times the van der Waals radii (1.32 Å for H, and at least 2.4 Å for metals) and no surface tensions. The values in a vacuum are on the same structures. There most ions with two or more negative charges don't bind their last electrons, which only the basis holds in. Open shells are unrestricted. Several fillings of the centre's open shell were tried where its levels lie close.", "water": "With outer waters, a water molecule's chemical potential is the step from (H₂O)₁₂ to (H₂O)₁₃, by the means of about 16 searches of each. Without them, it's that of one molecule in the continuum, at 55.34 mol/L.", "properties": "Charges, spins and Wiberg's bond orders are of ωB97M-V's orbitals in SMD, in intrinsic atomic orbitals that are built on the free atoms' Hartree–Fock orbitals. The frontier levels are that calculation's too, where the lowest empty one is often a diffuse state, and the dipole is about the centre of mass.", "tests": "Of 464 species that were searched again with twice the starts, 13 came out over 14 kJ/mol lower with outer waters, which is 2.5 powers of ten in a constant, and 13 as much higher. The largest fall was 25 kJ/mol. Of 925 searches of outer waters on ions that had several, 1 ended over 25 kJ/mol above their middle one, or the lower of two. Such a stray is left out, but wouldn't be noticed in a complex with a ligand, which nearly always has only one. In 189 reactions with no outer waters, ωB97M-V/def2-QZVPPD was 2.9 kJ/mol from the main method on average (4.2% of their free energies' mean size). In 189 reactions with no outer waters, ωB97M-V by Psi4 was 0.9 kJ/mol from the main method on average (1.3% of their free energies' mean size).", "runs": "The runs below include those on rival forms, whose warnings needn't apply to the forms that are used."}, "results": [{"model": "with 12 outer waters", "equation": "[Mn(NH₃)(H₂O)₅]²⁺ + NH₃ ⇌ [Mn(NH₃)₂(H₂O)₄]²⁺ + H₂O", "known_error": "Against 553 binding constants that were measured, or follow from measured constants, ωB97M-V's values with 12 outer waters were 2.5 powers of ten off on average (50% of their mean size), with a mean error of +1.8. The other methods' average misses were: PBE0-D3(BJ) 3.3, r²SCAN-D4 2.9, CCSD(T) 2.5 (on 131). Between like-charged cases that differ only in the ion or the ligand, the 2741 changes were off by 67% of their measured mean size, and 92% of the 1754 of a power of ten or more had the right sign. Within one oxidation state, the 2708 changes were off by 67% of their measured mean size, and 92% of the 1736 of a power of ten or more had the right sign. The check of ωB97M-V, whose marks were 2 powers of ten, 50% and 85%, was missed. For the 270 with a ligand that we class, like this one, as binding by one donor, the mean error was +0.3, with a standard deviation of 1.9. For the 78 with this case's charges, the mean error was +2.4, with a standard deviation of 1.8. For the 22 with this ion, the mean error was +1.9, with a standard deviation of 3.3. For the 23 with this ligand, the mean error was +1.3, with a standard deviation of 1.1.", "scatter": "Independent searches of one solute's outer waters scatter by about 6 kJ/mol, which here is a standard deviation of about 1.5 in the value.", "log₁₀ K of binding": {"ωB97M-V": 1.6, "PBE0-D3(BJ)": 2.2, "r²SCAN-D4": 1.6}, "agreement": "The 3 methods agree in sign, and span 0.6, or 38% of ωB97M-V's value. They share the structures and the model of the water, whose errors aren't in that spread."}, {"model": "with no outer waters", "equation": "[Mn(NH₃)(H₂O)₆]²⁺ + NH₃ ⇌ [Mn(NH₃)₂(H₂O)₄]²⁺ + 2 H₂O", "known_error": "Against 553 binding constants that were measured, or follow from measured constants, ωB97M-V's values with no outer waters were 9.3 powers of ten off on average (185% of their mean size), with a mean error of +9.3. The other methods' average misses were: PBE0-D3(BJ) 10.0, r²SCAN-D4 10.1, LC-ωPBE-D3(BJ) 10.4, CCSD(T) 9.1 (on 188). Between like-charged cases that differ only in the ion or the ligand, the 2741 changes were off by 121% of their measured mean size, and 93% of the 1754 of a power of ten or more had the right sign. Within one oxidation state, the 2708 changes were off by 120% of their measured mean size, and 93% of the 1736 of a power of ten or more had the right sign. The check of ωB97M-V, whose marks were 2 powers of ten, 50% and 85%, was missed. For the 270 with a ligand that we class, like this one, as binding by one donor, the mean error was +6.9, with a standard deviation of 5.1. For the 78 with this case's charges, the mean error was +4.3, with a standard deviation of 3.5. For the 22 with this ion, the mean error was +7.7, with a standard deviation of 5.3. For the 23 with this ligand, the mean error was +3.0, with a standard deviation of 1.5.", "log₁₀ K of binding": {"ωB97M-V": 7.7, "PBE0-D3(BJ)": 8.9, "r²SCAN-D4": 7.6, "LC-ωPBE-D3(BJ)": 9.5}, "agreement": "The 4 methods agree in sign, and span 1.9, or 25% of ωB97M-V's value. They share the structures and the model of the water, whose errors aren't in that spread.", "in_another_continuum": {"ωB97M-V in C-PCM": 6.8}}], "free_energy's_parts_kJ_per_mol": {"ωB97M-V energy in a vacuum": 11.2, "ωB97M-V SMD solvation": -31.9, "B3LYP-D4 nuclear motion, with spin and symmetry": -23.1, "total with no outer waters": -43.8, "ωB97M-V change to the model with outer waters": 34.7, "total with 12 outer waters": -9.1}, "species": [{"species": "[Mn(NH₃)(H₂O)₆]²⁺", "spin": "sextet", "spins_tried": ["sextet"], "ωB97M-V_⟨S²⟩": 8.752, "coordination_number": 7, "shape": "pentagonal bipyramidal", "opposite_each_other": ["H₂O and NH₃"], "bonds_to_the_centre": [{"donor": "NH₃", "B3LYP-D4_lengths_Å": [2.205], "ωB97M-V_bond_orders": [0.22]}, {"donor": "H₂O", "B3LYP-D4_lengths_Å": [2.208, 2.317, 2.317, 2.323, 2.399, 2.433], "ωB97M-V_bond_orders": [0.15, 0.12, 0.12, 0.12, 0.1, 0.09]}], "ωB97M-V_charges_e": {"Mn": 1.47, "NH₃": 0.13, "H₂O, on average": 0.07}, "ωB97M-V_spin_on_the_centre": 4.82, "most_positive_proton": {"on": "O", "ωB97M-V_charge_e": 0.434, "B3LYP-D4_bond_length_Å": 0.971}, "ωB97M-V_levels_eV": {"highest filled": -9.461, "lowest empty": 0.335}, "ωB97M-V_dipole_D": 7.41, "ωB97M-V_SMD_solvation_energy_kJ_per_mol": -864.7, "B3LYP-D4_zero_point_energy_kJ_per_mol": 475.9, "symmetry_number": 5, "searched": {"relaxations by the learned potential": 264, "constitutions ranked by DFT": 10, "forms that DFT began to relax": 6}, "other_forms": [{"form": "[Mn(NH₃)(H₂O)₅]²⁺", "spin": "sextet", "shape": "octahedral", "donors": {"NH₃": 1, "H₂O": 5}, "free_energy_above_it_with_no_outer_waters_kJ_per_mol": {"ωB97M-V": -21.6, "PBE0-D3(BJ)": -25.2, "r²SCAN-D4": -20.1, "LC-ωPBE-D3(BJ)": -27.5}}, {"form": "[Mn(NH₃)(H₂O)₄]²⁺", "spin": "sextet", "shape": "trigonal bipyramidal", "donors": {"NH₃": 1, "H₂O": 4}, "free_energy_above_it_with_no_outer_waters_kJ_per_mol": {"ωB97M-V": -8.1, "PBE0-D3(BJ)": -15.4, "r²SCAN-D4": -6.4, "LC-ωPBE-D3(BJ)": -19.4}}], "its_clusters_with_outer_waters": [{"its_form_in_this_cluster": {"form": "[Mn(NH₃)(H₂O)₅]²⁺", "spin": "sextet", "shape": "octahedral", "donors": {"NH₃": 1, "H₂O": 5}}, "hydrogen_bonds_given_to_the_outer_waters": 10, "hydrogen_bonds_taken_from_them": 3, "ωB97M-V_charge_on_them_e": 0.52, "B3LYP-D4_bonds_to_the_centre_Å": {"NH₃": [2.246], "H₂O": [2.226, 2.24, 2.249, 2.252, 2.255]}, "ωB97M-V_chemical_potential_less_that_with_no_outer_waters_kJ_per_mol": -27.2}]}, {"species": "NH₃", "spin": "singlet", "most_positive_proton": {"on": "N", "ωB97M-V_charge_e": 0.304, "B3LYP-D4_bond_length_Å": 1.023}, "ωB97M-V_most_negative_donor's_charge_e": -0.91, "ωB97M-V_levels_eV": {"highest filled": -10.225, "lowest empty": 1.528}, "ωB97M-V_dipole_D": 2.06, "ωB97M-V_SMD_solvation_energy_kJ_per_mol": -13.8, "B3LYP-D4_zero_point_energy_kJ_per_mol": 88.7, "symmetry_number": 3, "searched": {"relaxations by the learned potential": 88, "constitutions ranked by DFT": 1, "forms that DFT began to relax": 1}, "its_clusters_with_outer_waters": [{"hydrogen_bonds_given_to_the_outer_waters": 0, "hydrogen_bonds_taken_from_them": 1, "ωB97M-V_charge_on_them_e": -0.11, "ωB97M-V_chemical_potential_less_that_with_no_outer_waters_kJ_per_mol": 13.4}, {"hydrogen_bonds_given_to_the_outer_waters": 0, "hydrogen_bonds_taken_from_them": 1, "ωB97M-V_charge_on_them_e": -0.12, "ωB97M-V_chemical_potential_less_that_with_no_outer_waters_kJ_per_mol": 7.4}, {"hydrogen_bonds_given_to_the_outer_waters": 1, "hydrogen_bonds_taken_from_them": 1, "ωB97M-V_charge_on_them_e": -0.1, "ωB97M-V_chemical_potential_less_that_with_no_outer_waters_kJ_per_mol": 12.0}]}, {"species": "[Mn(NH₃)₂(H₂O)₄]²⁺", "spin": "sextet", "spins_tried": ["sextet"], "ωB97M-V_⟨S²⟩": 8.752, "coordination_number": 6, "shape": "octahedral", "opposite_each_other": ["H₂O and H₂O", "H₂O and NH₃", "H₂O and NH₃"], "bonds_to_the_centre": [{"donor": "NH₃", "B3LYP-D4_lengths_Å": [2.227, 2.229], "ωB97M-V_bond_orders": [0.2, 0.2]}, {"donor": "H₂O", "B3LYP-D4_lengths_Å": [2.254, 2.255, 2.262, 2.264], "ωB97M-V_bond_orders": [0.14, 0.14, 0.14, 0.13]}], "ωB97M-V_charges_e": {"Mn": 1.45, "NH₃, on average": 0.12, "H₂O, on average": 0.08}, "ωB97M-V_spin_on_the_centre": 4.81, "most_positive_proton": {"on": "O", "ωB97M-V_charge_e": 0.432, "B3LYP-D4_bond_length_Å": 0.971}, "ωB97M-V_levels_eV": {"highest filled": -9.191, "lowest empty": 0.386}, "ωB97M-V_dipole_D": 2.61, "ωB97M-V_SMD_solvation_energy_kJ_per_mol": -848.8, "B3LYP-D4_zero_point_energy_kJ_per_mol": 446.2, "symmetry_number": 2, "searched": {"relaxations by the learned potential": 352, "constitutions ranked by DFT": 16, "forms that DFT began to relax": 9}, "other_forms": [{"form": "[Mn(NH₃)₂(H₂O)₃]²⁺", "spin": "sextet", "shape": "trigonal bipyramidal", "donors": {"NH₃": 2, "H₂O": 3}, "free_energy_above_it_with_no_outer_waters_kJ_per_mol": {"ωB97M-V": 15.3, "PBE0-D3(BJ)": 11.0, "r²SCAN-D4": 15.1, "LC-ωPBE-D3(BJ)": 9.4}}], "B3LYP-D4_harmonic_wavenumbers_cm⁻¹": "93i 88i 5 26 62 68 73 94 100 106 108 110 114 116 123 213 217 266 287 305 316 324 330 334 339 443 461 474 480 491 501 512 517 1181 1183 1578 1578 1579 1581 1585 1586 1586 1587 3448 3449 3558 3558 3559 3559 3754 3754 3755 3756 3830 3830 3832 3832", "B3LYP-D4_atoms_Å": "Mn 0.000 0.000 0.000; N 1.856 -0.327 -1.186; H 2.690 0.052 -0.728; H 2.042 -1.322 -1.345; H 1.812 0.108 -2.111; N -1.302 0.652 -1.688; H -2.299 0.561 -1.472; H -1.141 0.114 -2.544; H -1.150 1.634 -1.932; O 1.106 -0.812 1.801; O 0.671 2.081 0.550; O -0.791 -2.096 -0.259; O -1.645 0.469 1.480; H 0.552 -1.098 2.545; H 1.734 -1.538 1.656; H 1.346 2.491 -0.015; H -0.029 2.748 0.636; H -1.623 -2.214 -0.746; H -0.885 -2.634 0.544; H -1.368 0.756 2.365; H -2.286 -0.244 1.633", "its_clusters_with_outer_waters": [{"hydrogen_bonds_given_to_the_outer_waters": 8, "hydrogen_bonds_taken_from_them": 2, "ωB97M-V_charge_on_them_e": 0.43, "B3LYP-D4_bonds_to_the_centre_Å": {"NH₃": [2.25, 2.254], "H₂O": [2.206, 2.227, 2.284, 2.299]}, "ωB97M-V_chemical_potential_less_that_with_no_outer_waters_kJ_per_mol": 0.4}], "the_first_cluster's_B3LYP-D4_atoms_Å": "Mn 0.000 0.000 0.000; N 1.263 -0.183 -1.852; H 1.155 0.628 -2.466; H 2.260 -0.249 -1.635; H 1.037 -1.008 -2.412; N -1.720 1.018 -1.041; H -2.595 0.903 -0.523; H -1.889 0.648 -1.980; H -1.580 2.025 -1.148; O 1.450 -1.399 1.107; O 1.010 1.922 0.389; O -1.038 -1.987 -0.436; O -1.031 0.146 1.969; H 0.878 -2.052 1.572; H 1.951 -1.949 0.446; H 1.812 1.949 0.967; H 0.463 2.684 0.692; H -2.027 -1.962 -0.467; H -0.839 -2.573 0.332; H -1.564 0.978 2.048; H -1.665 -0.582 2.165; O 1.513 3.945 3.469; H 2.161 3.324 3.056; H 2.020 4.744 3.677; O -3.725 -2.185 -0.176; H -4.400 -1.633 -0.598; H -3.876 -3.116 -0.495; O 3.096 2.116 2.144; H 3.189 1.204 2.531; H 3.973 2.362 1.814; O -0.449 -3.222 1.961; H -1.316 -2.917 2.316; H -0.394 -4.174 2.131; O -1.462 -5.660 -1.792; H -1.056 -6.247 -1.136; H -0.795 -4.949 -1.945; O -0.343 4.044 1.504; H 0.312 4.138 2.246; H -0.387 4.908 1.069; O -2.462 2.456 2.150; H -3.118 2.494 1.438; H -1.773 3.118 1.901; O 0.315 -3.555 -2.170; H 0.306 -3.244 -3.089; H -0.232 -2.904 -1.659; O -3.906 -4.758 -0.937; H -4.525 -4.956 -1.656; H -3.023 -5.072 -1.259; O 3.066 -0.399 3.083; H 2.524 -0.815 2.367; H 3.905 -0.884 3.086; O 2.634 -3.019 -0.719; H 3.288 -2.579 -1.283; H 1.879 -3.231 -1.318; O -2.805 -1.937 2.393; H -3.290 -2.033 1.537; H -3.473 -1.935 3.094"}], "run_times": ["a search by a learned potential (OrbMol-v2, with a cheap continuum), with single points by B3LYP-D4 in C-PCM water in PySCF, 4 runs (3 to 24 atoms): 18 to 267 s each on 8 vCPUs (AMD EPYC, Intel Xeon).", "relaxation of the likeliest forms by B3LYP-D4 in C-PCM water, in PySCF, 3 runs (21 to 24 atoms): 113 to 792 s each on 8 vCPUs (AMD EPYC).", "a search by a learned potential (OrbMol-v2, with a cheap continuum), with single points and forces by B3LYP-D4 in C-PCM water in PySCF, 2 runs (23 to 24 atoms): 182 to 254 s each on 8 vCPUs (AMD EPYC, Intel Xeon).", "relaxation of the likeliest forms by B3LYP-D4 in C-PCM water, in PySCF, 2 runs (3 to 4 atoms): 17 to 23 s each on 4 vCPUs (AMD EPYC).", "vibrations by B3LYP-D4 in C-PCM water, in PySCF, 2 runs (3 to 4 atoms): 5 to 7 s each on 4 vCPUs (AMD EPYC).", "def2-TZVPD single points in PySCF, in four functionals in SMD water, and in ωB97M-V also in C-PCM and a vacuum, 10 runs (3 to 23 atoms): 11 to 829 s each on 4 vCPUs (AMD EPYC).", "vibrations by B3LYP-D4 in C-PCM water, in PySCF, 5 runs (17 to 23 atoms): 189 to 552 s each on 16 vCPUs (AMD EPYC, Intel Xeon).", "a search of outer waters by a learned potential (OrbMol-v2, with a cheap continuum), 6 runs (40 to 59 atoms): 514 to 1,050 s each on 32 vCPUs (AMD EPYC, Intel Xeon).", "relaxation with outer waters by B3LYP-D4 in C-PCM water, in PySCF, 6 runs (40 to 59 atoms): 252 to 1,653 s each on 16 vCPUs (AMD EPYC, Intel Xeon).", "def2-TZVPD single points in PySCF, in three functionals in SMD water, 2 runs (56 to 57 atoms): 1,233 to 1,757 s each on 16 vCPUs (AMD EPYC).", "def2-TZVPD single points in PySCF, in three functionals in SMD water (59 atoms): 1,132 s on 32 vCPUs (AMD EPYC).", "vibrations with outer waters by B3LYP-D4 in C-PCM water, in PySCF, 10 runs (40 to 59 atoms): 763 to 2,191 s each on 32 vCPUs (AMD EPYC, Intel Xeon).", "def2-TZVPD single points in PySCF, in three functionals in SMD water, 3 runs (40 atoms): 663 to 699 s each on 8 vCPUs (AMD EPYC)."]}